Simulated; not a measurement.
{"fragment": "CH3CH2I", "formula": "C2H5I", "covered_by": "(MeCp)*, 3 in the cell, or 1.9 a nm²", "abbreviations": {"MeCp": "methylcyclopentadienyl, C6H7"}, "face": "Ir(111)", "about": "Part of a network of reactions for the thermal atomic layer deposition of Ir on itself. The slab was cut from the crystal at rev-vdW-DF2's lattice (a = 3.859 Å), and is 11.1 Å thick, with its lowest 67% of atoms held. In rev-vdW-DF2's tests of this slab with Cl, CO and an adatom, a finer k-mesh than the energies' moved an energy of adsorption by up to 0.02 eV (1.0%), a wider cell (where the site was the same) by 0.05 eV (2.3%), and more held layers by 0.06 eV (2.9%), where the percentages are of those energies' mean size.", "method": "Plane-wave PAW DFT in our DFT code. rev-vdW-DF2 made the structures and vibrations, from starts that learned potentials proposed, and r²SCAN+rVV10, optB88-vdW and RPBE are single points on those structures. optB88-vdW is close kin to rev-vdW-DF2, so their agreement shows little. RPBE has no dispersion, so it binds large fragments too weakly, to the slab and to each other. A star marks what is adsorbed. Energies are electronic, with no zero-point energy unless they say so. PET-MAD ran with D3 dispersion. The slab is Ir150, with its lowest 100 atoms held, in a cell of 1.61 nm² by 30 Å, with a dipole correction. Its k-mesh is 2×2 shifted for structures and 3×3 shifted for energies, which are extrapolated from a Gaussian smearing of 0.2 eV. Each energy had a search for lower electronic states. rev-vdW-DF2's also tested for a magnet, and the other methods have spin only where it found one. In a bond or a structure the slab's atoms are marked (s) and the layer's (l), and z is from the slab's highest atom under the layer alone. Atoms count as bonded within 1.22 times the sum of their covalent radii plus 0.1 Å, and hollows of different stacking aren't told apart. Wavenumbers are with the slab held still, so by the reduced mass the stretch of a bond to one of its atoms is too low, by up to about half where that atom is much the lighter. The layer is held still too, so the stretch of a heavy atom's bond to one of its light atoms can be several times too low. The layer's copies are spectators, and whatever the equation names is added to them. Every structure has that same count, which stay whole on the slab but are arranged anew, and its energy is taken against the layer alone, as its own search arranged it, which needn't be the lowest way. What is added can squeeze the spectators into the rest of a small cell, which can cost more than on a wide face at this coverage. Only a metal atom that is added, bare or in a complex, may bond to spectators, and not if one of its ligands is their like. Any other bond to one counts as another species, and so as another step. Whether such a layer would form, or last at a process's temperature, isn't tested here.", "the_layer_alone_in_rev-vdW-DF2": {"copies_by_their_bonds": {"C to 1 Ir (×5)": 3}}, "known_errors": ["Against 9 binding energies of H, O and small molecules on Ru, Rh and Ir, derived from measurements, the mean absolute error was 0.33 eV (29% of the mean size) in rev-vdW-DF2, 0.49 (43%) in r²SCAN+rVV10, 0.33 (29%) in optB88-vdW and 0.29 (25%) in RPBE. In rev-vdW-DF2, all of them were too strong. RPBE's error is mostly that of NH₃ and two alkanes, which it binds too weakly or not at all. In rev-vdW-DF2, 7 differences between them of over 0.2 eV (0.61 on average) were 25% off, and 100% had the right sign. So rev-vdW-DF2 missed our pass mark (0.2 eV and 25%, with differences under 50% off and 85% right in sign). Trends between faces are barely tested. No measured case had a halogen, a precursor or a large ligand, or was on Mo or a compound.", "That check is of clean faces. Among spectators only two values were checked, water's binding among O on Ru and CO's barrier to burning among O on Rh (with 0.44 of a layer, against the measured 0.5), and the mean absolute error was 0.18 eV (20% of the mean size) in rev-vdW-DF2, 0.33 (37%) in r²SCAN+rVV10, 0.18 (21%) in optB88-vdW and 0.27 (30%) in RPBE. These are too few for a pass.", "A lower arrangement may exist. A fragment that is no step's reactant has seldom had such a start.", "Of 161 random states and tops on covered faces, a search twice as long from another seed found one lower by over 0.1 eV for 29 (18%), by 1.12 eV at most, and only a higher one for 25. It found one for 1 of the 2 that had none.", "In 14 random cases with no spin in the narrower cells, VASP's r²SCAN+rVV10 gave the saddles' heights over their two ends within 0.008 eV of this program's on average (1.0% of their mean size), and 0.04 eV at worst."], "search": "The learned potential PET-MAD relaxed 73 starts, and then 32 changes to the lowest. Another learned potential relaxed the lowest again. DFT relaxed 4 of the proposed structures.", "reaction": "CH3CH2I(g) → CH3CH2I*", "its_energy_eV": {"covered": {"rev-vdW-DF2": -0.96, "r²SCAN+rVV10": -1.15, "optB88-vdW": -1.05, "RPBE": 0.23, "range": "1.38 eV, 163% of their mean size (0.19 eV without RPBE)", "signs": "differ, but only by RPBE's"}, "clean": {"rev-vdW-DF2": -1.17, "r²SCAN+rVV10": -1.42, "optB88-vdW": -1.13, "RPBE": -0.15}}, "rise_from_the_clean_face_eV": {"rev-vdW-DF2": 0.21, "r²SCAN+rVV10": 0.27, "optB88-vdW": 0.08, "RPBE": 0.39, "range": "0.31 eV, 131% of their mean size (0.19 eV without RPBE)", "signs": "agree"}, "in_rev-vdW-DF2": {"bonded": "I to 1 Ir", "bonded_on_the_clean_face": "I to 3 Ir", "bonds_to_the_slab_Å": {"I8–Ir(s)": [2.67]}, "own_bonds_Å": {"C1–H2": 1.1, "C1–H3": 1.1, "C1–H4": 1.1, "C1–C5": 1.51, "C5–H6": 1.1, "C5–H7": 1.1, "C5–I8": 2.22}, "bader_charge_e": 0.18, "bader_charges_e": {"C1": 0.02, "H2": -0.0, "H3": 0.0, "H4": 0.03, "C5": -0.14, "H6": 0.05, "H7": 0.03, "I8": 0.19}, "work_function_eV": {"the_layer_alone": 4.01, "with_it": 3.64}, "wavenumbers_cm-1": "25 41 61 93 104 113 244 259 427 714 932 947 1035 1153 1208 1355 1400 1423 1426 2881 2947 2955 2996 3035", "to_the_nearest_spectators_Å": ["H4–H(l) 2.30", "H3–H(l) 2.42", "I8–H(l) 4.37"], "structure_Å": "C1 0.00 0.00 3.55; H2 0.77 -0.52 4.14; H3 -0.18 0.99 4.01; H4 0.39 0.17 2.53; C5 -1.29 -0.77 3.48; H6 -2.04 -0.32 2.81; H7 -1.73 -1.01 4.45; I8 -0.99 -2.75 2.52; Ir(s) -0.98 -2.26 -0.10; H(l) 2.46 1.16 2.40; H(l) -1.83 2.20 2.73; H(l) 3.27 -3.69 2.77"}, "notes": ["Some of the clean face's values are from a cell of another width."], "run_times": ["a search for a fragment's layers with the learned potential PET-MAD (241 atoms): 2,875 s on 16 vCPUs (AMD EPYC).", "anneals by molecular dynamics, and relaxations with a learned potential, and not DFT (189 atoms): 151 s on one shared H100.", "relaxations with a learned potential, and not DFT, 2 runs (189 to 197 atoms): 1 to 2 s each on one shared H100.", "rev-vdW-DF2 relaxation of a slab in our DFT code, 8 runs (189 to 197 atoms): 233 to 1,150 s each on 16 vCPUs (AMD EPYC, Intel Xeon).", "a run of our DFT code that needed more memory, 2 runs (189 to 197 atoms): 253 to 370 s each on 16 vCPUs (AMD EPYC, Intel Xeon).", "rev-vdW-DF2 single point on a slab in our DFT code, with a search for lower electronic states, 2 runs (189 to 197 atoms): 839 to 1,043 s each on 32 vCPUs (AMD EPYC).", "a search for a fragment's poses with the learned potential PET-MAD (158 atoms): 838 s on 16 vCPUs (AMD EPYC).", "a search for a fragment's poses among spectators with the learned potential PET-MAD (197 atoms): 916 s on 16 vCPUs (Intel Xeon).", "r²SCAN+rVV10 single point on a slab in our DFT code, with a search for lower electronic states, 2 runs (189 to 197 atoms): 682 to 1,502 s each on 16 vCPUs (AMD EPYC, Intel Xeon).", "optB88-vdW single point on a slab in our DFT code, with a search for lower electronic states, 2 runs (189 to 197 atoms): 251 to 411 s each on 16 vCPUs (AMD EPYC).", "RPBE single point on a slab in our DFT code, with a search for lower electronic states, 2 runs (189 to 197 atoms): 181 to 235 s each on 16 vCPUs (AMD EPYC).", "rev-vdW-DF2 single point on a slab in our DFT code, with a search for lower electronic states (189 atoms): 160 s on 16 vCPUs (AMD EPYC).", "rev-vdW-DF2 force constants of an adsorbate by finite differences in our DFT code, 2 runs (197 atoms): 1,812 to 2,079 s each on 16 vCPUs (AMD EPYC, Intel Xeon)."]}